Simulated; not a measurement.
{"formula": "Ca2AuP", "space_group": "P2_1/m", "property": "band gap under pressure", "method": {"name": "r²SCAN, from cells of slightly less and more volume with the shape and atoms relaxed, at 0 K", "program": "dft", "known_error": "In our tests of r²SCAN on nine mostly stiff crystals without moments, the gap's dE/d ln V was on average 1.0 eV from the measured one and its dE/dP 7 meV per GPa, though a soft crystal's error per GPa can be many times that."}, "notes": ["The slopes leave out spin–orbit coupling, which can change them."], "structure": {"cell": {"a": 5.859, "b": 4.402, "c": 7.793, "beta": 109.87}, "sites": [["Ca", "2e", 0.2194, 0.25, 0.4315], ["Ca", "2e", 0.2323, 0.25, 0.9322], ["Au", "2e", 0.6787, 0.25, 0.7912], ["P", "2e", 0.6748, 0.25, 0.2944]], "relaxed_in": "r²SCAN", "starting_structure": "a calculated one from the Alexandria database"}, "values": {"gap_slope_with_pressure_meV_per_GPa": -19.2, "gap_slope_with_log_volume_eV": 1.1, "least_direct_gap_slope_with_log_volume_eV": 1.75, "hydrostatic_bulk_modulus_GPa": 57.2}, "ground_state": {"method": "r²SCAN", "program": "dft", "energy_above_hull_meV_per_atom": 21, "band_gap_eV": 0.79, "band_gap_with_spin_orbit_eV": 0.76, "magnetic_order": "none"}, "notes_on_the_results": {"notes": ["With 2% less and more volume (steps of 0.02 in ln V), and the shape and atoms relaxed, the pressure changes by +1.20 and −1.09 GPa, which is a bulk modulus of 57.2 GPa. Each 1% of volume changes a by 0.36%, b by 0.32% and c by 0.33%, and the angles too.", "The r²SCAN gap changes by −23 meV when squeezed and by +21 meV when stretched, so dE/d ln V is 1.10 eV and dE/dP is −19.2 meV per GPa.", "The least direct gap changes by −36 meV when squeezed and by +34 meV when stretched, so its dE/d ln V is 1.75 eV and its dE/dP is −30.6 meV per GPa.", "The remaining notes are on the crystal's structure and ground state.", "At its size, the gap in r²SCAN is typically 20 to 40% too narrow, by our tests, and can be under half the real one."]}, "run_times": {"this_property": ["r²SCAN relaxation in a fixed cell, 7 runs (8 atoms, 210 k-points): from 6 s (2 steps) to 14 s (4 steps) on 16 vCPUs (AMD EPYC), summing to 68 s.", "r²SCAN single point with band energies, 3 runs (8 atoms, 120 k-points, bands at 59 k-points): 14 to 16 s each on 4 vCPUs (AMD EPYC), summing to 45 s.", "Together these used 21 vCPU-minutes."]}}